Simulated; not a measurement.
{"formula": "HfZrCuIn", "space_group": "P4mm", "property": "plasma frequency and Fermi velocity", "method": {"name": "r²SCAN", "program": "The DFT code and BoltzTraP2 26.3.1", "known_error": "In our tests on 28 metals, its plasma frequencies missed the measured ones by 13% in the median and were mostly too high, most of all in the magnets Fe and FeSn, at 1.7 and 2.6 times the measured."}, "notes": ["BoltzTraP2 interpolated the bands from 594 irreducible k-points. The sums over the Fermi surface are at 300 K, without spin–orbit coupling. The plasma frequency is Drude's, unscreened. All electrons are taken to have one mean free path λ, which isn't calculated. Correlations that make electrons heavier are left out."], "structure": {"cell": {"a": 3.108, "c": 7.951}, "sites": [["Hf", "1a", 0, 0, 0], ["Zr", "1a", 0, 0, 0.443], ["Cu", "1b", 0.5, 0.5, 0.2145], ["In", "1b", 0.5, 0.5, 0.7231]], "relaxed_in": "r²SCAN", "starting_structure": "a calculated one from the Alexandria database"}, "values": {"plasma_frequency_eV": 3.55, "rms_fermi_velocity_1e5_m_per_s": 3.84, "resistivity_times_mean_free_path_1e-16_ohm_m2": 16.8, "lowest_plasma_frequency_eV": 3.32, "highest_plasma_frequency_eV": 3.65, "resistivity_times_mean_free_path_along_best_axis_1e-16_ohm_m2": 14.3, "resistivity_times_mean_free_path_along_worst_axis_1e-16_ohm_m2": 26.1}, "ground_state": {"method": "r²SCAN", "program": "dft", "energy_above_hull_meV_per_atom": 103, "magnetic_order": "none"}, "notes_on_the_results": {"notes": ["The plasma frequency is 3.65 eV in the ab plane and 3.32 along c, with a root mean square of 3.55. On their own k-mesh, these sums have 0.63 states per eV and atom at the Fermi level.", "The resistivity times λ is 14.3 × 10⁻¹⁶ Ω m² in the ab plane and 26.1 along c, with a harmonic mean of 16.8."]}, "run_times": {"this_property": ["r²SCAN single point with band energies, 5 runs (4 atoms, 588 k-points): from 14 s (bands at 105 k-points) to 27 s (bands at 594 k-points) on 4 vCPUs (AMD EPYC), summing to 1.7 min.", "BoltzTraP2, band interpolation and Boltzmann transport, 3 runs (4 atoms, 5 bands): from 7 s (105 irreducible k-points) to 7 s (594 irreducible k-points) on 4 vCPUs (Intel Xeon), summing to 21 s.", "Together these used 8.3 vCPU-minutes."]}}